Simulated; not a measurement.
{"formula": "Sc2Pd2BiSb", "space_group": "Pm", "property": "spin–orbit splittings at the band edges", "method": {"name": "r²SCAN with spin–orbit coupling", "program": "dft", "known_error": "In our tests on 11 semiconductors with no atom heavier than tellurium, r²SCAN's split-off energies were typically 5% under the measured ones (in Carrier and Wei, arXiv:cond-mat/0403409), while its gaps are usually too narrow, and its spin splittings have had only one test against measurement (Sakano et al., arXiv:1205.3005)."}, "notes": ["The bands, and so the gap, were made self-consistent with spin–orbit coupling, with no atom moved.", "Coordinates of k are in the reciprocal axes of the conventional cell.", "The remaining notes are on the crystal's structure and ground state.", "The ground state's band edges weren't searched for again with spin–orbit coupling, so its gap with that may be too wide. The ground state's two gaps alone don't show whether spin–orbit coupling has inverted the bands.", "Without spin–orbit coupling, the gap in r²SCAN of a compound of Pb, Bi or Po can be far wider than the real one, as it is in PbTe and Bi₂Te₃."], "caution": "Some of these results are doubtful; see the notes after them.", "structure": {"cell": {"a": 11.093, "b": 4.527, "c": 11.1, "beta": 109.48}, "sites": [["Sc", "1a", 0, 0, 0], ["Sc", "1a", 0.2469, 0, 0.751], ["Sc", "1a", 0.4964, 0, 0.4941], ["Sc", "1a", 0.7498, 0, 0.2487], ["Sc", "1b", 0.1231, 0.5, 0.3705], ["Sc", "1b", 0.3723, 0.5, 0.1233], ["Sc", "1b", 0.626, 0.5, 0.8759], ["Sc", "1b", 0.8717, 0.5, 0.6233], ["Pd", "1a", 0.2441, 0, 0.9992], ["Pd", "1a", 0.4985, 0, 0.7486], ["Pd", "1a", 0.7424, 0, 0.4928], ["Pd", "1a", 0.9993, 0, 0.2441], ["Pd", "1b", 0.1223, 0.5, 0.6289], ["Pd", "1b", 0.3721, 0.5, 0.3668], ["Pd", "1b", 0.6293, 0.5, 0.1289], ["Pd", "1b", 0.8788, 0.5, 0.879], ["Bi", "1a", 0.4985, 0, 0.9997], ["Bi", "1a", 0.7491, 0, 0.7482], ["Bi", "1a", 0.9977, 0, 0.4976], ["Bi", "1b", 0.3723, 0.5, 0.6217], ["Sb", "1a", 0.2481, 0, 0.2478], ["Sb", "1b", 0.1237, 0.5, 0.8748], ["Sb", "1b", 0.6223, 0.5, 0.3727], ["Sb", "1b", 0.8745, 0.5, 0.1242]], "relaxed_in": "r²SCAN", "starting_structure": "a calculated one from the Open Quantum Materials Database"}, "values": {"r²SCAN_gap_without_the_coupling_eV": 0.28, "r²SCAN_gap_with_the_coupling_eV": 0.2, "valence_top_at": "Γ", "conduction_bottom_at": "near k = (0.04, 0.5, −0.04)", "valence_split_off_energy_eV": 0.34, "valence_spin_splitting_meV": 0, "valence_spin_splitting_coefficient_α_eV_Å": "under 0.05", "conduction_spin_splitting_meV": 19, "conduction_spin_splitting_coefficient_α_eV_Å": 0.21}, "ground_state": {"method": "r²SCAN", "program": "dft", "energy_above_hull_meV_per_atom": 1, "magnetic_order": "none"}, "notes_on_the_results": {"notes": ["In so narrow a gap the coupling may have inverted the bands, which this calculation doesn't check.", "Without the coupling, the valence edge at Γ has three levels within 7.8 meV. With it, the second pair of levels there lies 5.7 meV lower than the first, and the third 341 meV lower. That fits one threefold level which the crystal field has split, with a split-off energy of 338 meV, though the levels' orbitals weren't examined.", "Without the coupling, the conduction edge isn't a threefold level that lies clear of the other bands, so it gets no split-off energy.", "Spins at the valence edge: the band's two branches lie within 1 meV of each other. Near Γ they have no splitting that is linear in k, or one with a coefficient under 0.05 eV Å. The fit gives about 0.023, which is too small to be resolved here.", "Spins at the conduction edge: the next level's spin isn't opposed to the edge's. The edge and the nearest level with an opposed spin lie 19 meV apart. The edge lies 0.029 Å⁻¹ from the zone-boundary point k = (0, 0.5, 0), where time reversal makes them meet, and 3.9 meV lower than the band there. Near that point they part by 2αk, with a linear coefficient α of 0.21 eV Å across [1 0 1] and next to nothing along it. The two branches carry next to no spin. What they have is about 8% of a full spin, and its share on one axis, 52%, doesn't count."]}, "run_times": {"this_property": ["r²SCAN+SOC single point with band energies (24 atoms, 36 k-points, with a search for the band edges over many further k-points): 4.6 min on 16 vCPUs (AMD EPYC)."]}}